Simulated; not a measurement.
{"formula": "C10H18N8S2", "space_group": "C2/c", "property": "effective masses", "method": {"name": "r²SCAN+rVV10 without spin–orbit coupling or phonons, as the bare bands' conductivity masses, averaged over each edge's carriers at 300 K", "program": "The DFT code and BoltzTraP2 26.3.1"}, "notes": ["A carrier's mass is the harmonic mean over directions.", "The distance to the next band is the least at one k-point, among the states within 0.1 eV of the edge.", "The remaining notes are on the crystal's structure and ground state.", "In a crystal of molecules, the gap in r²SCAN+rVV10 was typically 35 to 45% narrower than by G₀W₀ in our tests."], "caution": "Some of these results are doubtful; see the notes after them.", "values": {"electron_mass_mₑ": 2.7, "electron_masses_by_direction_mₑ": {"along b": 1.8, "at 12° from c": 2.7, "at 12° from the normal to the bc plane": 6.2}, "electron_density_of_states_mass_mₑ": 2.5, "effective_density_of_conduction_states_at_300_K_per_cm3": 1e+20, "conduction_bottom_at": "Γ", "distance_to_the_next_conduction_band_eV": 0.13, "hole_mass_mₑ": 10, "hole_masses_by_direction_mₑ": {"at 15° from the normal to the ab plane": 5.5, "at 15° from a": 16, "along b": 21}, "hole_density_of_states_mass_mₑ": 10, "effective_density_of_valence_states_at_300_K_per_cm3": 7.9e+20, "valence_top_at": "Γ", "distance_to_the_next_valence_band_eV": 0.0}, "structure": {"cell": {"a": 17.876, "b": 9.517, "c": 9.305, "beta": 116.19}, "sites": [["C", "8f", -0.0013, 0.1235, 0.167], ["C", "8f", 0.0439, 0.2446, 0.5962], ["C", "8f", 0.0455, 0.2509, 0.4346], ["C", "8f", 0.1944, 0.3491, 0.7994], ["C", "8f", 0.2482, 0.4658, 0.5148], ["H", "8f", 0.0203, 0.2453, 0.9185], ["H", "8f", 0.0151, 0.348, 0.3747], ["H", "8f", 0.0329, 0.028, 0.3966], ["H", "8f", 0.0623, 0.1196, 0.1782], ["H", "8f", 0.0754, 0.1517, 0.665], ["H", "8f", 0.11, 0.2546, 0.4511], ["H", "8f", 0.1943, 0.0399, 0.3749], ["H", "8f", 0.1959, 0.486, 0.5423], ["H", "8f", 0.2387, 0.3688, 0.4467], ["N", "8f", 0.1715, 0.1442, 0.048], ["N", "8f", 0.1882, 0.2464, 0.1486], ["N", "8f", 0.2291, 0.2454, 0.7538], ["N", "8f", 0.2448, 0.0825, 0.078], ["S", "8f", 0.0909, 0.3965, 0.7228]], "relaxed_in": "r²SCAN+rVV10", "starting_structure": "a measured one from the Crystallography Open Database"}, "ground_state": {"method": "r²SCAN+rVV10", "program": "dft", "energy_above_hull_meV_per_atom": 247, "magnetic_order": "none"}, "notes_on_the_results": {"notes": ["The remaining notes are on the crystal's structure and ground state.", "Its volume ends 8% smaller than in the measured structure from which it began. The calculation leaves out thermal and zero-point expansion."], "on_the_method": {"known_error": "We have no test on crystals of molecules or on bands as narrow as its holes', whose masses depend strongly on the functional, and whose real carriers often hop as small polarons."}}, "run_times": {"this_property": ["r²SCAN+rVV10 single point with band energies, 5 runs (76 atoms, 16 k-points): from 21 s (bands at 96 k-points) to 84 s (bands at 208 k-points) on 16 vCPUs, summing to 4.8 min.", "BoltzTraP2, band interpolation and Boltzmann transport (76 atoms, 6 bands, 306 irreducible k-points): 3 s on 4 vCPUs (AMD EPYC).", "Together these used 76 vCPU-minutes."]}}